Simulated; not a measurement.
{"formula": "LaY2Sn7", "space_group": "Cmmm", "property": "Bader charges", "method": {"name": "r²SCAN, with Bader's analysis of the density", "program": "our DFT code", "known_error": "In our tests on over 100 crystals, our DFT code's and VASP's mean charges of an element differed by 0.01 e in the median, and by about 0.3 e at most, in perchlorates, where our DFT code's match a calculation with all the electrons."}, "notes": ["Sites are numbered by element in the order of the structure's list, and are given only where an element's atoms differ by 0.05 e or more.", "A Bader charge is not an oxidation state: in a salt it's usually smaller, and in an alloy it also counts how the atoms share the space.", "Our own script averages the atoms' charges, and gives any maximum of the density on a bond between two like atoms of a non-metal or metalloid to those atoms.", "Electrons between the atoms, as in an electride, count as an atom's unless the density has a maximum there.", "The values leave out spin–orbit coupling."], "structure": {"cell": {"a": 4.441, "b": 26.867, "c": 4.51}, "sites": [["La", "2a", 0, 0, 0], ["Y", "4j", 0, 0.3104, 0.5], ["Sn", "2c", 0.5, 0, 0.5], ["Sn", "4i", 0, 0.2127, 0], ["Sn", "4i", 0, 0.4007, 0], ["Sn", "4j", 0, 0.0985, 0.5]], "relaxed_in": "r²SCAN", "starting_structure": "a calculated one from the Open Quantum Materials Database"}, "values": {"mean_charges_e": {"La": 1.23, "Y": 1.55, "Sn": -0.62}, "charges_of_unlike_sites_e": {"Sn1": -0.43, "Sn2": -0.99, "Sn3": -0.48, "Sn4": -0.48}, "mean_basin_volumes_Å3": {"La": 22.6, "Y": 17.6, "Sn": 30.2}}, "ground_state": {"method": "r²SCAN", "program": "our DFT code", "energy_above_hull_meV_per_atom": 33, "magnetic_order": "none"}, "run_times": {"this_property": ["Our DFT code, r²SCAN single point with Bader charges (10 atoms, 432 k-points): 13 s on 16 vCPUs (AMD EPYC)."]}}